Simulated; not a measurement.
{"material": "amorphous SiO₂", "defect": "interstitial H", "method": "These results are calculated by density functional theory, in the hybrid HSE06 unless a key names another functional. The film is modelled by 6 periodic cells, with no surface, which were chosen from 12 for a low energy, a wide gap and few dangling bonds. First the learned potential PET-MAD-S 1.6 quenched them from the melt at about 80 K/ps, with springs to keep hot anions from pairing. r²SCAN then aged each by keeping whichever of over 100 local disturbances lowered it, and r²SCAN+rVV10 relaxed it to zero stress. Plain r²SCAN then relaxed its atoms once more. Each site is a random hollow of a cell. The film only relaxes about the defect, and isn't melted or annealed with it, so an impurity that was there during growth may be bonded otherwise. The search can move the defect by a bond or more, and to another place at each charge. Our plane-wave PAW DFT code relaxed each charge at fixed volume and spin, first in r²SCAN (500 eV) from distorted starts and from the neighbouring charges' structures, and then in HSE06 (450 eV) from the best of those, at the k-point (¼, ¼, ¼), with Γ too for the band edges. Spin–orbit coupling and zero-point motion are left out. Charged cells have Kumagai and Oba's correction, and vertical levels that of Gake et al., both in our own code, with the film's dielectric constants from perturbation theory in r²SCAN, at Γ in one to three of its cells.", "known_error": "In our tests, mostly on vacancies, H and main-group guests in oxides and nitrides, a site's thermodynamic level in HSE06 moved by 0.05 eV in VASP at the same structures (root mean square), by 0.2 in a cell four times as large, and by 0.2 with 60% more starts, which moved a mean of six sites by 0.1. Most hardly moved, and a few by 1 eV or more. Those starts moved HSE06's vertical levels by 0.4 eV, and formation energies in both HSE06 and r²SCAN by 0.2, apart from two sites in Si₃N₄. Where we compared them, HSE06's gaps of such cells lay from about 1.5 eV under measured ones (SiO₂ and AlN) to about 1 over (Nb₂O₅), so whether a level near an edge is in a real film's gap isn't settled.", "check_against_measurements": "In HSE06, eleven vertical levels in amorphous oxides were 0.9 eV from measured absorption, photoemission and detrapping energies (root mean square), which misses our bar of 0.6, though an absorption also has the attraction that these leave out. The error in a change was 1.2 eV, against 2.1 for predicting none. HSE06's thermodynamic levels in two silicate glasses failed against redox potentials in melts: under 80% of pairs were in order, and changes were worse than predicting none. A melt compensates each charge and these cells don't, and the errors follow the defect's charge, by about 1 eV for each unit.", "warnings": ["Some of these results are doubtful; see the notes after them."], "definitions": "A level is the Fermi level at which two relaxed charges are equal in energy, whatever barrier lies between them. A vertical level keeps the atoms of its first charge, and has no attraction between electron and hole. Each method's edges are its own highest filled and lowest empty levels of the same cell with nothing added. They can be tail states, and they and the film's own traps can lie on the miscoordinated atoms that a fast quench leaves. U is the level at which a charge gains an electron less that at which it loses one. It is given only at sites where every carrier is on or beside the defect, so its mean needn't be the difference of the mean levels. A carrier counts as spread if under about half of it lies in a sphere of 15 atoms' volume. So small a cell can't hold a shallow, hydrogen-like state. A state with no unpaired electron is spin-restricted. Each method has its own state of each charge, which is the lowest that it found, except that one with a spread carrier has to be 0.7 eV lower to count, and one with a carrier trapped elsewhere 0.5 eV. Charges that weren't tried can be lower, as the film itself can trap further carriers. A bond is any contact within 0.45 Å of the covalent radii's sum that no third atom bridges at over 80°. Formation energies have the Fermi level at the method's own valence edge, and exchange atoms with H₂ molecules. They leave out what the glass itself gained, where undoing the defect shows a gain. An atom's spin or share is that in its Voronoi cell.", "charges_tried": ["+1", "0", "−1"], "site": "12 of 12", "place_angstrom": [0.17, 3.72, 3.28], "the_host_cells_atoms_by_number_of_bonds_in_r2scan": {"O": {"2": 72}, "Si": {"4": 36}}, "structure_before_relaxing_made_from_the_r2scan_host": {"lattice_angstrom": [[11.895, -0.315, -0.535], [-0.315, 11.763, -0.245], [-0.535, -0.245, 11.568]], "positions_angstrom": {"O1": [7.01, 2.31, 7.44], "O2": [3.79, 7.68, 5.48], "O3": [6.27, 6.72, 5.61], "O4": [5.13, 6.77, 0.76], "O5": [3.93, 9.84, 2.13], "O6": [6.2, 2.15, 0.77], "O7": [4.77, 0.91, 2.58], "O8": [8.99, 0.63, 6.83], "O9": [10.83, 5.07, 5.82], "O10": [11.4, 1.51, 8.77], "O11": [4.18, 3.23, 3.4], "O12": [0.66, 2.2, 5.0], "O13": [10.05, 10.08, 6.47], "O14": [0.04, 6.63, 8.41], "O15": [2.13, 10.5, 0.28], "O16": [8.41, 5.44, 6.81], "O17": [2.08, 1.24, 6.97], "O18": [3.14, 10.77, 6.29], "O19": [2.69, 3.73, 0.5], "O20": [10.22, 3.77, 8.01], "O21": [8.09, 3.7, -0.16], "O22": [11.34, 9.87, 0.41], "O23": [8.19, 1.07, -0.55], "O24": [7.39, 6.51, 1.95], "O25": [7.14, 1.1, 5.07], "O26": [2.71, 5.65, 10.67], "O27": [1.07, 5.8, 0.58], "O28": [11.13, 7.71, 5.82], "O29": [10.66, 0.18, 4.89], "O30": [2.34, 1.82, 2.39], "O31": [4.39, 5.68, 4.0], "O32": [10.57, 6.44, 10.13], "O33": [2.72, 7.92, 7.86], "O34": [10.15, 0.17, 10.63], "O35": [3.76, 1.35, 0.21], "O36": [8.92, 3.07, 5.81], "O37": [5.31, 3.92, 5.64], "O38": [3.78, 5.61, 7.1], "O39": [8.96, 4.37, 2.26], "O40": [5.44, 11.28, 0.52], "O41": [9.53, -0.34, 1.28], "O42": [0.64, 4.11, 9.96], "O43": [2.88, 8.02, 0.55], "O44": [6.59, 4.36, 3.34], "O45": [10.07, 8.13, 8.19], "O46": [5.7, 10.63, 5.77], "O47": [10.46, 4.79, 0.2], "O48": [4.04, 7.93, 10.1], "O49": [5.84, 2.22, 9.77], "O50": [2.49, 10.02, 9.41], "O51": [0.55, 3.34, 7.46], "O52": [8.44, 6.0, 4.28], "O53": [2.68, 3.6, 5.96], "O54": [6.37, 9.0, 1.28], "O55": [4.45, 3.1, 7.88], "O56": [3.46, 1.0, 4.77], "O57": [0.42, 8.62, 10.13], "O58": [10.0, 2.28, 0.91], "O59": [5.52, 7.82, 3.32], "O60": [1.1, 1.72, 0.12], "O61": [11.25, 7.17, 1.14], "O62": [8.12, 10.59, 4.76], "O63": [6.15, 10.86, 3.13], "O64": [8.51, 7.96, 6.07], "O65": [1.36, 9.08, 2.39], "O66": [5.13, 0.51, 7.88], "O67": [4.7, 9.65, 8.07], "O68": [0.16, 11.23, 9.79], "O69": [-0.16, 0.5, 3.05], "O70": [0.94, 11.39, 4.85], "O71": [10.65, 9.41, 2.6], "O72": [1.41, 6.48, 6.14], "Si73": [6.69, 2.12, 11.11], "Si74": [2.58, 0.16, 5.86], "Si75": [11.22, 7.31, 8.96], "Si76": [-0.22, 8.99, 2.05], "Si77": [2.59, 9.38, 1.37], "Si78": [11.45, 6.03, 0.0], "Si79": [4.05, 4.07, 6.67], "Si80": [5.48, 10.26, 1.8], "Si81": [9.93, 8.48, 6.62], "Si82": [5.12, 0.99, 1.01], "Si83": [1.14, 10.05, 10.3], "Si84": [6.65, 11.24, 4.6], "Si85": [9.39, 3.79, 0.82], "Si86": [8.01, 1.81, 6.27], "Si87": [10.57, 10.74, 1.59], "Si88": [7.88, 6.53, 5.71], "Si89": [9.61, 0.86, 0.18], "Si90": [4.62, 10.83, 6.95], "Si91": [1.51, 4.69, 11.2], "Si92": [9.32, 11.23, 5.64], "Si93": [5.01, 7.03, 4.63], "Si94": [6.11, 7.49, 1.82], "Si95": [2.91, 6.91, 6.63], "Si96": [7.85, 5.31, 2.94], "Si97": [2.47, 2.16, 0.8], "Si98": [-0.25, 3.35, 8.85], "Si99": [0.13, 0.71, 4.62], "Si100": [1.46, 2.62, 6.36], "Si101": [9.59, 4.33, 6.61], "Si102": [5.17, 4.27, 4.07], "Si103": [5.61, 2.02, 8.21], "Si104": [-0.3, 0.79, 10.53], "Si105": [3.52, 8.88, 8.88], "Si106": [3.64, 1.73, 3.36], "Si107": [3.45, 6.96, 11.27], "Si108": [-0.07, 6.61, 6.78], "H109": [0.17, 3.72, 3.28]}}, "gap_in_hse06_ev": 7.48, "gap_in_r2scan_ev": 6.37, "levels": [{"charges": "+1/0", "above_valence_edge_in_hse06_ev": 4.91, "below_conduction_edge_in_hse06_ev": 2.57, "above_valence_edge_in_r2scan_ev": 3.93, "notes_on_hse06": ["Here a carrier lies mainly on the film's atoms beyond the defect's first neighbours at charge 0, in a trap that the film has anyway or that the defect made."]}, {"charges": "0/−1", "above_valence_edge_in_hse06_ev": 5.39, "below_conduction_edge_in_hse06_ev": 2.1, "above_valence_edge_in_r2scan_ev": 4.45, "notes_on_hse06": ["Here a carrier lies mainly on the film's atoms beyond the defect's first neighbours at charge 0, in a trap that the film has anyway or that the defect made."]}], "vertical_levels": [{"from_charge": "−1", "to_charge": "0", "above_valence_edge_in_hse06_ev": 1.77, "below_conduction_edge_in_hse06_ev": 5.71}], "states_in_hse06": [{"charge": "+1", "unpaired_electrons": 0, "carriers": "on or beside the defect", "lowest_of_the_charges_tried_at_fermi_levels": "below 4.91 eV", "formation_energy_in_hse06_ev": -3.38, "formation_energy_in_r2scan_ev": -2.38, "correction_included_in_hse06_ev": 0.33, "bonds_of_the_added_H": "O at 0.96 Å", "unpaired_electrons_tried_in_either_method": [0], "starts": {"HSE06": 1, "r²SCAN": 21}, "largest_force_ev_per_angstrom": 0.033, "relaxed_positions_of_atoms_that_moved_over_0.15_angstrom": {"O1": [7.14, 2.24, 7.33], "O5": [3.96, 10.06, 1.9], "O6": [6.84, 2.13, 0.73], "O7": [5.13, 1.24, 2.57], "O8": [9.24, 0.65, 6.64], "O10": [11.04, 1.58, 9.21], "O11": [3.93, 3.3, 3.41], "O12": [0.32, 2.74, 5.14], "O13": [9.83, 9.97, 6.76], "O14": [-0.03, 6.53, 8.53], "O15": [1.95, 10.59, 0.18], "O17": [1.75, 1.09, 6.57], "O18": [3.25, 10.96, 6.27], "O19": [2.97, 3.78, 0.34], "O21": [8.45, 3.86, -0.29], "O22": [11.11, 9.46, 0.54], "O23": [8.73, 1.3, -0.89], "O25": [7.29, 1.07, 4.97], "O26": [2.7, 5.75, 10.54], "O27": [1.32, 5.79, 0.73], "O28": [11.03, 7.69, 6.03], "O29": [10.95, -0.49, 4.9], "O30": [2.6, 1.67, 2.01], "O32": [10.72, 6.39, 10.39], "O34": [10.76, 0.12, 11.38], "O35": [4.37, 1.55, 0.08], "O40": [5.81, 11.39, 0.6], "O42": [0.53, 4.13, 10.13], "O43": [2.91, 8.19, 0.37], "O45": [9.9, 7.91, 8.39], "O46": [5.81, 10.73, 5.86], "O47": [10.79, 4.69, 0.51], "O49": [6.12, 2.36, 9.72], "O51": [0.53, 3.03, 7.79], "O53": [2.6, 3.52, 6.24], "O55": [4.61, 3.19, 7.93], "O56": [3.38, 0.91, 4.5], "O58": [10.0, 2.33, 1.17], "O60": [1.79, 1.64, -0.44], "O61": [11.47, 7.01, 1.45], "O64": [8.39, 7.88, 6.19], "O65": [1.49, 9.15, 2.3], "O66": [5.21, 0.6, 7.99], "O68": [-0.02, 11.14, 9.68], "O69": [0.0, 0.02, 2.97], "O70": [1.22, 10.85, 4.67], "O71": [11.18, 9.1, 3.13], "Si73": [7.09, 2.27, 10.94], "Si74": [2.57, 0.08, 5.63], "Si75": [11.17, 7.19, 9.09], "Si76": [-0.09, 8.85, 2.28], "Si77": [2.62, 9.51, 1.21], "Si78": [11.69, 5.97, 0.23], "Si81": [9.78, 8.37, 6.84], "Si82": [5.61, 1.14, 1.03], "Si85": [9.5, 3.88, 0.94], "Si86": [8.15, 1.77, 6.16], "Si87": [10.79, 10.97, 0.89], "Si89": [9.73, 1.03, 0.3], "Si92": [9.39, 11.05, 5.65], "Si97": [2.95, 2.18, 0.52], "Si98": [-0.38, 3.33, 9.07], "Si99": [0.04, -0.85, 4.38], "Si100": [1.28, 2.62, 6.43], "Si102": [5.01, 4.28, 4.05], "Si103": [5.77, 2.09, 8.18], "Si104": [-0.08, 0.78, 10.58], "Si106": [3.72, 1.74, 3.18], "H109": [-0.17, 3.55, 5.0]}}, {"charge": "0", "unpaired_electrons": 1, "carriers": "some trapped elsewhere in the film", "lowest_of_the_charges_tried_at_fermi_levels": "above 4.91 eV and below 5.39 eV", "formation_energy_in_hse06_ev": 1.54, "formation_energy_in_r2scan_ev": 1.55, "bonds_of_the_added_H": "O at 0.96 Å", "atoms_with_most_spin": [{"atom": "Si87", "spin": 0.64, "from_the_added_atom_angstrom": 5.5, "bonds": "O at 1.62, O at 1.63, O at 1.64 Å"}], "other_minima": [{"uncorrected_energy_over_this_in_hse06_ev": 0.88, "unpaired_electrons": 1, "carriers": "on or beside the defect"}], "unpaired_electrons_tried_in_either_method": [1], "starts": {"HSE06": 2, "r²SCAN": 27}, "largest_force_ev_per_angstrom": 0.028, "relaxed_positions_of_atoms_that_moved_over_0.15_angstrom": {"O1": [7.13, 2.31, 7.34], "O2": [3.68, 7.6, 5.42], "O5": [3.98, 9.87, 1.97], "O8": [9.18, 0.66, 6.7], "O9": [10.74, 5.2, 5.89], "O10": [11.64, 1.58, 8.55], "O12": [0.28, 3.05, 4.94], "O13": [9.57, 9.95, 7.06], "O14": [-0.03, 6.56, 8.6], "O15": [1.96, 10.5, 0.29], "O16": [8.27, 5.3, 6.86], "O17": [1.48, 1.32, 6.5], "O18": [3.08, 11.29, 6.6], "O19": [2.95, 3.64, 0.29], "O21": [8.17, 3.79, -0.01], "O22": [11.0, 9.21, 0.86], "O27": [1.31, 5.61, 0.78], "O28": [11.0, 7.82, 6.21], "O29": [10.85, -0.8, 5.15], "O30": [2.35, 1.82, 2.22], "O32": [10.82, 6.42, 10.53], "O34": [10.14, 0.5, 10.34], "O35": [3.82, 1.2, 0.11], "O40": [5.62, 11.32, 0.54], "O41": [9.76, -0.38, 0.93], "O43": [2.89, 8.08, 0.38], "O45": [9.8, 7.79, 8.54], "O46": [5.52, 10.84, 5.78], "O47": [10.67, 4.64, 0.37], "O49": [6.07, 2.61, 9.71], "O51": [0.74, 3.67, 7.5], "O56": [3.24, 0.91, 4.6], "O57": [0.29, 8.71, 10.05], "O60": [1.18, 1.8, -0.05], "O61": [11.55, 6.77, 1.63], "O62": [7.98, 10.46, 4.97], "O64": [8.35, 7.82, 6.29], "O65": [1.51, 8.99, 2.4], "O66": [5.38, 0.58, 8.17], "O69": [-0.17, -0.22, 3.27], "O70": [1.16, 10.8, 4.96], "O71": [11.33, 8.8, 3.43], "O72": [1.29, 6.58, 6.26], "Si73": [6.75, 2.27, 11.1], "Si74": [2.4, 0.2, 5.79], "Si75": [11.17, 7.21, 9.18], "Si76": [-0.07, 8.64, 2.49], "Si78": [11.7, 5.86, 0.3], "Si81": [9.68, 8.35, 7.03], "Si85": [9.48, 3.77, 0.95], "Si86": [8.14, 1.8, 6.19], "Si87": [10.96, 10.83, 0.98], "Si88": [7.74, 6.42, 5.8], "Si89": [9.67, 0.95, 0.02], "Si90": [4.6, 11.05, 7.09], "Si91": [1.66, 4.65, 11.2], "Si92": [9.24, 10.97, 5.85], "Si97": [2.57, 2.11, 0.64], "Si98": [-0.15, 3.48, 8.83], "Si99": [-0.02, -1.09, 4.62], "Si100": [1.28, 2.9, 6.2], "Si103": [5.78, 2.14, 8.22], "Si104": [-0.24, 0.9, 10.35], "Si108": [-0.16, 6.69, 6.97], "H109": [-0.19, 3.88, 4.83]}}, {"charge": "−1", "unpaired_electrons": 0, "lowest_of_the_charges_tried_at_fermi_levels": "above 5.39 eV", "formation_energy_in_hse06_ev": 6.92, "formation_energy_in_r2scan_ev": 6.01, "correction_included_in_hse06_ev": 0.42, "bonds_of_the_added_H": "Si at 1.51 Å", "unpaired_electrons_tried_in_either_method": [0], "starts": {"HSE06": 1, "r²SCAN": 15}, "largest_force_ev_per_angstrom": 0.028, "relaxed_positions_of_atoms_that_moved_over_0.15_angstrom": {"O21": [8.33, 3.51, 0.09], "O23": [8.18, 0.92, -0.53], "O32": [10.6, 6.59, 10.17], "O34": [10.15, -0.04, 10.57], "O41": [9.55, -0.52, 1.25], "O46": [5.79, 10.72, 5.85], "O47": [10.29, 4.85, -0.05], "O49": [6.1, 2.35, 9.78], "O51": [0.44, 3.21, 7.4], "O58": [10.13, 2.03, 0.86], "Si73": [6.85, 2.1, 11.18], "Si85": [9.8, 3.69, 1.06], "Si89": [9.63, 0.7, 0.14], "H109": [-0.82, 4.11, 2.4]}}], "notes_on_the_results": {"warnings": ["HSE06 often shares a hole between two O in silica, as at five of our six sites of Al there, where spin resonance finds it on one."]}}